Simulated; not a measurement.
{"formula": "Mg3RhIn4", "space_group": "I4/mmm", "property": "electric field gradients and quadrupole couplings", "method": {"name": "r²SCAN", "program": "dft", "known_error": "In our tests on 74 crystals, 83 quadrupole couplings of various elements lay typically 10% from the measured ones, and within 25% four times in five, though small ones can be far off."}, "notes": ["The gradients are for atoms at rest. Vzz is the tensor's principal value of largest size. A coupling is the size of eQVzz/h, for the isotope's tabulated quadrupole moment Q (Stone, IAEA, INDC(NDS)-0833, 2021). A site's number counts its element's sites in the structure's order.", "Spin–orbit coupling is left out, which can move the gradients at and beside In. In our tests it moved some heavy elements' by next to nothing, and Bi's in Bi₂Se₃ by over half."], "caution": "Some of these results are doubtful; see the notes after them.", "values": {"sites": {"Mg1": {"Vzz_1e21_V_per_m2": 0.85, "asymmetry": 0.0, "isotope": "25Mg", "quadrupole_coupling_size_MHz": 4.07, "highest_NQR_line_MHz": 1.22}, "Mg2": {"Vzz_1e21_V_per_m2": 0.05, "asymmetry": 0.0, "isotope": "25Mg", "quadrupole_coupling_size_MHz": 0.243, "highest_NQR_line_MHz": 0.073}, "Rh": {"Vzz_1e21_V_per_m2": null}, "In": {"Vzz_1e21_V_per_m2": -6.29, "asymmetry": 0.35, "Vzz_axis": "along c", "isotope": "115In", "quadrupole_coupling_size_MHz": 117, "highest_NQR_line_MHz": 19.4}}}, "structure": {"cell": {"a": 4.33, "c": 17.362}, "sites": [["Mg", "2a", 0, 0, 0], ["Mg", "4e", 0, 0, 0.2462], ["Rh", "2b", 0, 0, 0.5], ["In", "8g", 0, 0.5, 0.1162]], "relaxed_in": "r²SCAN", "starting_structure": "a calculated one from the Alexandria database"}, "ground_state": {"method": "r²SCAN", "program": "dft", "energy_above_hull_meV_per_atom": 97, "magnetic_order": "none"}, "notes_on_the_results": {"notes": ["In 10²¹ V/m², Vzz comes out as −0.41 (asymmetry 0.00) at Rh. That isn't given as a value, since it changes much with the k-points.", "By Löwdin's projections, In's p orbital along the axis of Vzz holds 1.08 electrons, and the two across it 0.79 each on average. These counts move charge from anions to cations, so they compare only between sites with like neighbours, and to about 0.03 electron. In our tests such counts followed large changes of a gradient, but not always those of about 10%.", "At Mg1 and Mg2, a coarser mesh of k-points may change the gradient by up to a quarter, or by 0.04 × 10²¹ V/m² where it is small."]}, "run_times": {"this_property": ["r²SCAN single point with electric field gradients (8 atoms, 2,700 k-points): 9 s on 16 vCPUs (Intel Xeon).", "r²SCAN single point with electric field gradients (8 atoms, 1,125 k-points): 27 s on 4 vCPUs (Intel Xeon).", "r²SCAN single point (8 atoms, 512 k-points): 22 s on 4 vCPUs (Intel Xeon).", "Together these used 5.7 vCPU-minutes."]}}